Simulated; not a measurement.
{"formula": "Sc2Mg3Al2", "space_group": "Cmmm", "property": "relaxed structure and formation energy", "method": {"name": "r²SCAN", "program": "dft", "known_error": "On alloys and other crystals with few anions or none in our tests, it missed measured formation enthalpies by 0.05 eV per atom and volumes by 1.5% on average. Its competing phases and elements may have used any of our builds. Put on one zero, their energies agreed within 0.13 meV per atom in nine of ten, but about one magnetic run in fifty ended in another state."}, "notes": ["A learned potential took the relaxation's first steps, and DFT finished it. No distortion of lower symmetry was looked for, except any that an order of spins or orbitals brings, so the crystal may be unstable against one.", "The hull is built from a list of measured and predicted phases of these elements, in the same method. Most of those were relaxed by a learned potential and then loosely by DFT, which in a few left the potential's cell as it was.", "In our tests the cohesive energies of 22 transition metals missed by 0.4 eV per atom on average, and a compound carries its elements' errors in proportion.", "The states at the Fermi level are averaged over about 0.1 eV.", "A label such as Mg1 counts that element's sites, in the structure's order.", "The formation energy is relative to hcp Sc (ferromagnetic in r²SCAN, unlike the real metal; the moments lower that metal by about 40 meV per Sc atom), hcp Mg and fcc Al.", "Our list of phases has no other structure of this formula, so none was compared."], "caution": "Some of these results are doubtful; see the notes after them.", "structure": {"cell": {"a": 4.352, "b": 20.795, "c": 3.264}, "sites": [["Sc", "4i", 0, 0.1643, 0], ["Mg", "2a", 0, 0, 0], ["Mg", "4j", 0, 0.4217, 0.5], ["Al", "4j", 0, 0.2846, 0.5]], "relaxed_in": "r²SCAN", "before_relaxation": {"source": "a calculated one from the Alexandria database", "space_group": "Cmmm", "cell": {"a": 4.399, "b": 20.771, "c": 3.241}, "sites": [["Sc", "4i", 0, 0.1632, 0], ["Mg", "2a", 0, 0, 0], ["Mg", "4j", 0, 0.4229, 0.5], ["Al", "4j", 0, 0.2847, 0.5]]}}, "values": {"formation_energy_eV_per_atom": -0.246, "energy_above_hull_meV_per_atom": 27, "cohesive_energy_eV_per_atom": 3.16, "band_gap_eV": 0.0, "states_at_fermi_level_per_eV_per_atom": 0.47, "unenhanced_sommerfeld_coefficient_mJ_per_K2_per_mol_of_atoms": 1.1, "density_g_per_cm3": 2.44, "volume_Å3_per_atom": 21.1, "magnetic_order": "none", "dimensions_of_bonding": 3, "is_polar": false, "nearest_neighbours_Å": {"Al–Al": 2.61, "Mg–Al": 2.85, "Sc–Al": 2.92, "Mg–Mg": 3.17}, "neighbours": {"Sc": "6 Al (4 at 2.92 and 2 at 2.99 Å), 5 Mg (4 at 3.26 and 1 at 3.42 Å) and 2 Sc at 3.26 Å", "Mg1": "10 Mg (8 at 3.17 and 2 at 3.26 Å) and 2 Sc at 3.42 Å [cuboctahedron]", "Mg2": "1 Al at 2.85 Å, 7 Mg (4 at 3.17 and 3 at 3.26 Å) and 4 Sc at 3.26 Å [cuboctahedron]", "Al": "4 Al (2 at 2.61 and 2 at 3.26 Å), 1 Mg at 2.85 Å and 6 Sc (4 at 2.92 and 2 at 2.99 Å)"}, "lowest_mixture_of_other_formulas": [{"formula": "ScAl", "space_group": "Pbam", "share_of_atoms": 0.571, "formation_energy_eV_per_atom": -0.479, "structure_is_from": "OQMD"}, {"formula": "Mg", "share_of_atoms": 0.429}], "energy_above_that_mixture_meV_per_atom": 27}, "notes_on_the_results": {"notes": ["In a separate calculation of its elastic constants at 0 K, a strain lowered the structure's energy, so it came out mechanically unstable. These values are for it undistorted.", "The relaxed crystal is itself among the listed phases, one from Alexandria.", "No lower state came from starting with parallel or opposed spins."]}, "run_times": {"relaxation_and_ground_state": ["The learned potential PET-MAD, first guess at the structure, which DFT may not use (7 atoms): 11 s on 4 vCPUs (AMD EPYC).", "r²SCAN single point, 8 runs: from 8 s (7 atoms, 224 k-points, light settings) to 20 s (14 atoms, 112 k-points, spin-polarised, light settings) on 4 vCPUs (AMD EPYC), summing to 1.8 min.", "r²SCAN single point, 3 runs (14 atoms, 120 k-points, spin-polarised, light settings): 8 to 11 s each on 16 vCPUs (AMD EPYC), summing to 28 s.", "r²SCAN relaxation (7 atoms, 280 k-points, 6 steps): 7 s on 16 vCPUs (AMD EPYC).", "r²SCAN single point with band energies (7 atoms, 324 k-points, bands at 286 k-points): 7 s on 16 vCPUs (AMD EPYC).", "Together these used 19 vCPU-minutes."]}}